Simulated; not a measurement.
{"formula": "Cu4P3Se4", "space_group": "P-1", "property": "quasiparticle band gap", "method": {"name": "G₀W₀ from r²SCAN with the DFT code's correction for the incomplete basis, without phonons or spin–orbit coupling, but for the values that name the coupling", "program": "The DFT code, with the basis correction from", "known_error": "In our tests on 40 compounds of Cu, G₀W₀ from r²SCAN with the basis correction and the self-energy's diagonal alone missed 26 measured band gaps by 0.3 eV on average (by 14% in the median) and by 0.8 at worst, and was too wide in 6 and too narrow in 20. It lay from 0.19 eV below to 0.78 eV above the 14 measured optical gaps, which excitons can lower, and differed from them by 7% in the median. Spin–orbit coupling was included in those tests."}, "notes": ["For the gap with spin–orbit coupling, each band edge is moved as the coupling moves it in r²SCAN.", "Coordinates of k are in the reciprocal axes of the conventional cell."], "structure": {"cell": {"a": 6.439, "b": 7.077, "c": 10.609, "alpha": 73.28, "beta": 75.19, "gamma": 77.37}, "sites": [["Cu", "2i", 0.1144, 0.0857, 0.0931], ["Cu", "2i", 0.1472, 0.5102, 0.2572], ["Cu", "2i", 0.295, 0.7882, 0.6907], ["Cu", "2i", 0.3739, 0.1213, 0.2552], ["P", "2i", 0.096, 0.0255, 0.5678], ["P", "2i", 0.1527, 0.3932, 0.9779], ["P", "2i", 0.3328, 0.5604, 0.0466], ["Se", "2i", 0.1943, 0.8424, 0.2917], ["Se", "2i", 0.2315, 0.4522, 0.7527], ["Se", "2i", 0.2904, 0.275, 0.4373], ["Se", "2i", 0.2925, 0.878, 0.9089]], "relaxed_in": "r²SCAN", "starting_structure": "a calculated one from the Materials Cloud three-dimensional crystals database, as copied in the data set Massive Atomic Diversity"}, "values": {"band_gap_eV": 1.62, "gap_type": "indirect", "valence_top_at": "zone-boundary point k = (0, 0.5, 0.5)", "conduction_bottom_at": "zone-boundary point k = (0.5, 0, 0)", "least_direct_gap_eV": 1.86, "least_direct_gap_at": "zone-boundary point k = (0, 0.5, 0.5)", "numerical_error_eV": 0.26, "quasiparticle_weight_at_valence_top": 0.73, "quasiparticle_weight_at_conduction_bottom": 0.76, "gap_between_the_same_states_in_r²SCAN_eV": 1.1, "gap_between_the_same_states_with_bare_exchange_eV": null, "band_gap_with_spin_orbit_eV": 1.62, "least_direct_gap_with_spin_orbit_eV": 1.86}, "ground_state": {"method": "r²SCAN", "program": "dft", "energy_above_hull_meV_per_atom": 7, "band_gap_eV": 1.07, "magnetic_order": "none"}, "notes_on_the_results": {"notes": ["On 12 k-points, with the screening and the empty bands cut off at 100 eV, G₀W₀'s gap is an unconverged 1.48 eV between the final edge states. Extrapolating the mesh, from 8 and 12 points, changes that by −0.06 eV. The DFT code's own correction for the incomplete basis, taken from two further runs on that finer mesh, one without it and one with it and with the program's own choice of bands and screening cutoff, changes it by +0.20 eV. An edge lies between the mesh's points, where the correction is interpolated. The numerical error is about ±0.26 eV, mostly from the basis. The basis's share of that error isn't measured for this crystal, but is taken as 40% of the correction, and at least 0.25 eV.", "An edge lies at a k-point that only the coarser mesh has, so the gap with bare exchange isn't given.", "The compact d levels of Cu converge very slowly with the basis in GW, so where they form a band edge, the gap rests on the DFT code's correction for that basis, and may be off by a few tenths of an eV.", "Spin–orbit coupling changes r²SCAN's gap by under 0.02 eV.", "As is usual, this G₀W₀ takes only the self-energy's diagonal, and linearises the quasiparticle equation. The weights Z are from the runs without the basis correction.", "The DFT code gives the quasiparticle levels and their correction for the basis, and our own scripts extrapolate them in k-points and interpolate them onto a denser mesh of k-points."]}, "run_times": {"this_property": ["G₀W₀@r²SCAN quasiparticle energies with their ground state, 2 runs (22 atoms, 1,159 bands, 100 eV screening cutoff): 25 s (8 k-points) and 33 s (12 k-points) on 16 vCPUs (AMD EPYC).", "r²SCAN single point with band energies (22 atoms, 24 k-points, bands at 7 k-points): 26 s on 4 vCPUs (Intel Xeon 6975P-C).", "r²SCAN single point with band energies (22 atoms, 24 k-points, bands at 5 k-points): 4 s on one H100 GPU.", "G₀W₀@r²SCAN quasiparticle energies without the basis correction, with their ground state (22 atoms, 12 k-points, 1,159 bands, 100 eV screening cutoff): 6.2 min on 4 vCPUs (Intel Xeon).", "G₀W₀@r²SCAN quasiparticle energies with the basis correction, with their ground state (22 atoms, 12 k-points, 747 bands, 100 eV screening cutoff): 5.8 min on 4 vCPUs (Intel Xeon).", "r²SCAN+SOC single point with band energies (22 atoms, 24 k-points, with a search for the band edges over many further k-points): 38 s on 16 vCPUs (AMD EPYC).", "Together these used 76 vCPU-minutes and 4 s of an H100."]}}